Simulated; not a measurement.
{"formula": "Ni(PF6)2", "space_group": "P-1", "property": "relaxed structure and formation energy", "method": {"name": "r²SCAN+U+rVV10 (U = 2.4 eV on Ni)", "program": "dft", "known_error": "On oxides and halides with a U in our tests, it missed measured formation enthalpies by 0.03 eV per atom and volumes by 2% on average; but in 131 F-rich crystals, r²SCAN+rVV10, mostly without a U, made every volume smaller than the measured one, by 6% on average. Its competing phases and elements may have used any of our builds. Put on one zero, their energies agreed within 0.13 meV per atom in nine of ten, but about one magnetic run in fifty ended in another state."}, "notes": ["The hull is built from a list of measured and predicted phases of these elements, in the same method. Most of those were relaxed by a learned potential and then loosely by DFT, which in a few left the potential's cell as it was.", "The energies of the metals with a U, and of O₂, F₂ and Cl₂, each have a shift that is fitted to measured formation enthalpies.", "In our tests on fluorides of Cr and Co, the method favoured the metal's higher valence by about 0.2 eV per metal atom, which bears on the energy above the hull.", "A label such as F1 counts that element's sites, in the structure's order.", "The formation energy is relative to Ni's fitted energy, black P (measured enthalpies usually start from red P or else from white P, which lies higher) and F₂'s fitted energy.", "Our list of phases has no other structure of this formula, so none was compared.", "In our tests on five chlorides and bromides, the gap in r²SCAN with a U was up to 1.5 eV too narrow. We have tested no fluoride, whose gap may be several eV too narrow.", "r²SCAN+U+rVV10 can choose the wrong magnetic order, or give one to a crystal that really has none."], "caution": "Some of these results are doubtful; see the notes after them.", "values": {"formation_energy_eV_per_atom": -2.68, "energy_above_hull_meV_per_atom": 21, "band_gap_eV": 5.13, "gap_is_direct": true, "least_direct_gap_eV": 5.13, "density_g_per_cm3": 3.59, "volume_Å3_per_atom": 10.74, "magnetic_order": "ferromagnetic", "kind_of_order_is_decided_in_this_method": false, "net_moment_μB_per_formula_unit": 2.0, "dimensions_of_bonding": 2, "is_polar": false, "nearest_neighbours_Å": {"P–F": 1.55, "Ni–F": 2.01}, "neighbours": {"Ni": "6 F (4 at 2.01 and 2 at 2.02 Å) [NiF₆ octahedron]", "P": "6 F at 1.55 to 1.71 Å", "F1, F4 and F6": "1 P at 1.55 to 1.56 Å", "F2, F3 and F5": "1 P at 1.68 to 1.71 Å and 1 Ni at 2.01 to 2.02 Å (P–F–Ni 135 to 144°)"}, "lowest_mixture_of_other_formulas": [{"formula": "PF5", "space_group": "P6_3/mmc", "share_of_atoms": 0.8, "formation_energy_eV_per_atom": -2.803, "structure_is_from": "the Materials Project"}, {"formula": "NiF2", "space_group": "P4_2/mnm", "share_of_atoms": 0.2, "formation_energy_eV_per_atom": -2.294, "structure_is_from": "the Materials Project"}], "energy_above_that_mixture_meV_per_atom": 21}, "structure": {"cell": {"a": 4.675, "b": 5.018, "c": 8.135, "alpha": 74.59, "beta": 89.91, "gamma": 62.23}, "sites": [["Ni", "1a", 0, 0, 0], ["P", "2i", 0.2583, 0.5056, 0.7413], ["F", "2i", 0.0077, 0.2834, 0.4186], ["F", "2i", 0.0104, 0.7149, 0.8636], ["F", "2i", 0.0817, 0.2761, 0.7972], ["F", "2i", 0.4258, 0.7177, 0.7156], ["F", "2i", 0.4863, 0.7272, 0.0691], ["F", "2i", 0.4998, 0.7264, 0.3511]], "relaxed_in": "r²SCAN+U+rVV10 (U = 2.4 eV on Ni)", "before_relaxation": {"source": "a guess, made by putting other elements into a known structure and scaling its cell", "space_group": "P-1", "cell": {"a": 4.855, "b": 5.208, "c": 8.336, "alpha": 73.98, "beta": 89.17, "gamma": 62.54}, "sites": [["Ni", "1a", 0, 0, 0], ["P", "2i", 0.2686, 0.5075, 0.7374], ["F", "2i", 0.019, 0.2717, 0.4325], ["F", "2i", 0.0285, 0.7211, 0.869], ["F", "2i", 0.0896, 0.268, 0.8096], ["F", "2i", 0.45, 0.7351, 0.7097], ["F", "2i", 0.458, 0.7364, 0.0706], ["F", "2i", 0.475, 0.7397, 0.3626]]}}, "notes_on_the_results": {"notes": ["DFT reaches this structure both by itself and after a learned potential has taken the relaxation's first steps. No distortion of lower symmetry was looked for, except any that an order of spins or orbitals brings, so the crystal may be unstable against one.", "Another state ties with parallel spins, which are shown by convention.", "The lowest orders that were compared lie within 1 meV per magnetic atom of each other, so in this method the crystal would order only below about 10 K, if at all, unless other pairs of spins couple more strongly.", "Through its 6 F, Ni shares corners with 6 P. Through its 6 F, P shares corners with 3 Ni.", "The strongest bonds, judged by their lengths, form layers, and the shortest contact between those is F–F at 2.81 Å.", "The magnetic order is undecided, since the lowest states are too close to rank with confidence.", "The gap depends on the order: in r²SCAN+U+rVV10 and on the same k-points, another state, with opposed spins and no net moment, has a gap that is 0.08 eV wider.", "Occupations of the d shells' natural orbitals, out of 1 for each spin, with U = 2.4 eV on Ni: Ni, majority 1.00 × 5 and minority 1.00 × 3, 0.09 × 2.", "The band gap is direct, at the zone-boundary point k = (0, 0.5, 0.5). Both edges of the gap belong to the minority spin. Here k is in the reciprocal axes of the conventional cell."]}, "run_times": {"relaxation_and_ground_state": ["The learned potential PET-OMat, first guess at the structure, which DFT may not use (15 atoms): 13 s on 4 vCPUs (AMD EPYC).", "r²SCAN+U+rVV10 single point, 12 runs (spin-polarised): from 6 s (15 atoms, 48 k-points, light settings) to 11 s (30 atoms, 24 k-points, light settings) on 16 vCPUs (AMD EPYC), summing to 98 s.", "r²SCAN+U+rVV10 single point (15 atoms, 48 k-points, light settings): 7 s on 4 vCPUs (AMD EPYC).", "r²SCAN+U+rVV10 relaxation, 5 runs (spin-polarised): from 11 s (15 atoms, 75 k-points, 2 steps) to 32 s (30 atoms, 128 k-points, 2 steps) on 16 vCPUs (AMD EPYC), summing to 1.8 min.", "r²SCAN+U+rVV10 single point with band energies, 2 runs (15 atoms, 256 k-points, spin-polarised): 23 s (bands at 192 k-points) and 25 s (bands at 59 k-points) on 16 vCPUs (AMD EPYC).", "Together these used 69 vCPU-minutes."]}}